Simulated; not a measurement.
{"series": "Exchange of hydroxide, oxide or water for H₄SiO₄, to give V(V) with 1 × silicate, at a net charge of q", "what_changes": "the net charge q, by protons", "about": "These values are gathered from the members' own records, and the series may have further members that aren't given here. A pair of members is compared in the methods that have both. The methods disagree on it if two put it in opposite orders, each by more than any stated margin, and it's otherwise too close to tell if one is within that margin. Signs are counted likewise. A percentage is null where the mean size is within the margin. Agreement between methods doesn't show that they're right.", "quantities": [{"quantity": "log₁₀ K of exchange, with 12 outer waters", "methods_and_checks": ["Single points in def2-TZVPD and SMD water, with any CCSD(T) in a local approximation (DLPNO) and near its basis limit, on B3LYP-D4's structures and vibrations of the lowest forms that a learned potential proposed, at 25 °C. Any CCSD(T) has ωB97M-V's outer waters. All methods share their arrangements, which scatter by about 6 kJ/mol a solute, so small differences between members may be chance. We found too few measured constants of this sort to check it. As a rough guide, this is the check of our binding constants. Against 553 binding constants that were measured, or follow from measured constants, ωB97M-V's values with 12 outer waters were 2.5 powers of ten off on average (50% of their mean size), with a mean error of +1.8.", "The local approximation can err more for a metal's oxo ions than for other species. On seven such reactions it was within 0.04 eV of canonical CCSD(T) for four, and off by 1.0, 2.2 and 2.3 powers of ten for the rest, the last being for HMnO₄'s pKa with no outer waters, which it puts at −2.0 against the canonical −4.3 (about 50% off)."], "members": [{"member": "q = +1", "note": "[VO₂(H₂O)₄]⁺ + H₄SiO₄ ⇌ [VO(H₃SiO₄)(OH)(H₂O)₃]⁺ + H₂O.", "ωB97M-V": -3.2, "PBE0-D3(BJ)": -3.0, "r²SCAN-D4": -3.5}, {"member": "q = 0", "note": "[VO(OH)₃] + H₄SiO₄ ⇌ [VO(H₃SiO₄)(OH)₂] + H₂O. Its record lists a doubt.", "ωB97M-V": 2.5, "PBE0-D3(BJ)": 2.7, "r²SCAN-D4": 2.0, "CCSD(T)": 3.7}, {"member": "q = −1", "note": "[VO₂(OH)₂]⁻ + H₄SiO₄ ⇌ [VO₂(H₃SiO₄)(OH)]⁻ + H₂O. Its record lists a doubt.", "ωB97M-V": 2.5, "PBE0-D3(BJ)": 2.9, "r²SCAN-D4": 1.5, "CCSD(T)": 2.8}]}, {"quantity": "log₁₀ K of exchange, with no outer waters", "methods_and_checks": ["Single points in def2-TZVPD and SMD water, with any CCSD(T) in a local approximation (DLPNO) and near its basis limit, on B3LYP-D4's structures and vibrations of the lowest forms that a learned potential proposed, at 25 °C. Each species' form was chosen by ωB97M-V, allowing for outer waters, and so needn't be its lowest without them, or in another method. We found too few measured constants of this sort to check it. As a rough guide, this is the check of our binding constants. Against 553 binding constants that were measured, or follow from measured constants, ωB97M-V's values with no outer waters were 9.3 powers of ten off on average (185% of their mean size), with a mean error of +9.3.", "The local approximation can err more for a metal's oxo ions than for other species. On seven such reactions it was within 0.04 eV of canonical CCSD(T) for four, and off by 1.0, 2.2 and 2.3 powers of ten for the rest, the last being for HMnO₄'s pKa with no outer waters, which it puts at −2.0 against the canonical −4.3 (about 50% off)."], "members": [{"member": "q = +1", "note": "[VO₂(H₂O)₄]⁺ + H₄SiO₄ ⇌ [VO(H₃SiO₄)(OH)(H₂O)₃]⁺ + H₂O.", "ωB97M-V": 0.0, "PBE0-D3(BJ)": 1.0, "r²SCAN-D4": 1.7, "LC-ωPBE-D3(BJ)": -0.1}, {"member": "q = 0", "note": "[VO(OH)₃] + H₄SiO₄ ⇌ [VO(H₃SiO₄)(OH)₂] + H₂O. Its record lists a doubt.", "ωB97M-V": -0.1, "PBE0-D3(BJ)": 0.1, "r²SCAN-D4": -0.2, "LC-ωPBE-D3(BJ)": 0.2, "CCSD(T)": 1.1}, {"member": "q = −1", "note": "[VO₂(OH)₂]⁻ + H₄SiO₄ ⇌ [VO₂(H₃SiO₄)(OH)]⁻ + H₂O. Its record lists a doubt.", "ωB97M-V": 2.1, "PBE0-D3(BJ)": 2.2, "r²SCAN-D4": 2.1, "LC-ωPBE-D3(BJ)": 2.3, "CCSD(T)": 2.4}]}, {"quantity": "the product's shortest bond from the centre to that ligand, in Å", "methods_and_checks": ["B3LYP-D4 in C-PCM water, with no outer waters. Each species' form was chosen by ωB97M-V, allowing for outer waters, and so needn't be its lowest without them, or in another method."], "members": [{"member": "q = +1", "note": "In [VO(H₃SiO₄)(OH)(H₂O)₃]⁺.", "B3LYP-D4": 1.792}, {"member": "q = 0", "note": "In [VO(H₃SiO₄)(OH)₂].", "B3LYP-D4": 1.775}, {"member": "q = −1", "note": "In [VO₂(H₃SiO₄)(OH)]⁻.", "B3LYP-D4": 1.835}]}]}